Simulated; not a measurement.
{"formula": "Al4SnS7", "space_group": "Pmn2_1", "property": "spin–orbit splittings at the band edges", "method": {"name": "r²SCAN with spin–orbit coupling", "program": "dft", "known_error": "In our tests on 11 semiconductors with no atom heavier than tellurium, r²SCAN's split-off energies were typically 5% under the measured ones (in Carrier and Wei, arXiv:cond-mat/0403409), while its gaps are usually too narrow, and its spin splittings have had only one test against measurement (Sakano et al., arXiv:1205.3005)."}, "notes": ["The bands, and so the gap, were made self-consistent with spin–orbit coupling, with no atom moved.", "Coordinates of k are in the reciprocal axes of the conventional cell.", "The remaining notes are on the crystal's structure and ground state.", "The crystal lies 8 meV per atom above another structure of this formula, one built by analogy with a form of Ga₄SnS₇, in space group Pc.", "The gap in r²SCAN is typically 20 to 30% too narrow, by our tests."], "structure": {"cell": {"a": 14.981, "b": 6.389, "c": 5.983}, "sites": [["Al", "4b", 0.1231, 0.1596, 0], ["Al", "4b", 0.2465, 0.68, 0.0077], ["Sn", "2a", 0, 0.4821, 0.5304], ["S", "2a", 0, 0.3426, 0.1028], ["S", "4b", 0.1207, 0.1869, 0.6194], ["S", "4b", 0.1242, 0.8347, 0.1188], ["S", "4b", 0.2464, 0.338, 0.1242]], "relaxed_in": "r²SCAN", "starting_structure": "a calculated one from the Alexandria database"}, "values": {"r²SCAN_gap_without_the_coupling_eV": 3.32, "r²SCAN_gap_with_the_coupling_eV": 3.24, "valence_top_at": "near k = (0.08, 0, 0.42)", "conduction_bottom_at": "zone-boundary point k = (0.5, 0.5, 0.5)", "valence_spin_splitting_meV": 0, "conduction_spin_splitting_meV": 0, "conduction_spin_splitting_coefficient_α_eV_Å": 0.15}, "ground_state": {"method": "r²SCAN", "program": "dft", "energy_above_hull_meV_per_atom": 8, "magnetic_order": "none"}, "notes_on_the_results": {"notes": ["Without the coupling, neither edge is a threefold level that lies clear of the other bands, so no split-off energy is given.", "Spins at the valence edge: the band's two branches lie within 1 meV of each other. The edge lies 0.094 Å⁻¹ from the zone-boundary point k = (0, 0, 0.5), where time reversal makes them meet, and 40 meV higher than the band there. That is more than the splitting, so the edge has been moved by something else, and no linear coefficient describes it.", "Spins at the conduction edge: the band's two branches lie within 1 meV of each other. Near the zone-boundary point k = (0.5, 0.5, 0.5) they part by 2αk, with a linear coefficient α of 0.15 eV Å along [0 0 1] and next to nothing across it. The two branches carry next to no spin."]}, "run_times": {"this_property": ["r²SCAN+SOC single point with band energies (24 atoms, 18 k-points, with a search for the band edges over many further k-points): 2.1 min on 16 vCPUs (AMD EPYC)."]}}